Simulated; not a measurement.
{"step": "RuOF4* → RuOF3* + F*", "covered_by": "NH*, 8 in the cell, or 7.9 a nm²", "face": "Ru(0001)", "about": "Part of a network of reactions for the thermal atomic layer deposition of Ru on itself. The slab was cut from the crystal at rev-vdW-DF2's lattice (a = 2.711, c = 4.276 Å), and is 6.4 Å thick, with its lowest 50% of atoms held. In rev-vdW-DF2's tests of this slab with Cl, CO and an adatom, a finer k-mesh than the energies' moved an energy of adsorption by up to 0.01 eV (0.5%), a wider cell (where the site was the same) by 0.01 eV (0.6%), and more held layers by 0.07 eV (3.3%), where the percentages are of those energies' mean size.", "method": "Plane-wave PAW DFT in our DFT code. rev-vdW-DF2 made the structures and vibrations, from starts that learned potentials proposed, and r²SCAN+rVV10, optB88-vdW and RPBE are single points on those structures. optB88-vdW is close kin to rev-vdW-DF2, so their agreement shows little. RPBE has no dispersion, so it binds large fragments too weakly, to the slab and to each other. A star marks what is adsorbed. Energies are electronic, with no zero-point energy unless they say so. PET-MAD ran with D3 dispersion. The slab is Ru64, with its lowest 32 atoms held, in a cell of 1.02 nm² by 22.5 Å, with a dipole correction. Its k-mesh is 2×2 shifted for structures and 3×3 shifted for energies, which are extrapolated from a Gaussian smearing of 0.2 eV. Each energy had a search for lower electronic states. rev-vdW-DF2's also tested for a magnet, and the other methods have spin only where it found one. In a bond or a structure the slab's atoms are marked (s) and the layer's (l), and z is from the slab's highest atom under the layer alone. Atoms count as bonded within 1.22 times the sum of their covalent radii plus 0.1 Å, and hollows of different stacking aren't told apart. Wavenumbers are with the slab held still, so by the reduced mass the stretch of a bond to one of its atoms is too low, by up to about half where that atom is much the lighter. The layer is held still too, so the stretch of a heavy atom's bond to one of its light atoms can be several times too low. The layer's copies are spectators, and whatever the equation names is added to them. Every structure has that same count, which stay whole on the slab but are arranged anew, and its energy is taken against the layer alone, as its own search arranged it, which needn't be the lowest way. What is added can squeeze the spectators into the rest of a small cell, which can cost more than on a wide face at this coverage. Only a metal atom that is added, bare or in a complex, may bond to spectators, and not if one of its ligands is their like. Any other bond to one counts as another species, and so as another step. Whether such a layer would form, or last at a process's temperature, isn't tested here. Each reactant and product is at its lowest found, in a cell of its own with the whole layer. But RuOF4* was sought by landing the free molecule, so a lower form may lie behind a barrier. A path may pass through such a form, and the values still count from the given one.", "the_layer_alone_in_rev-vdW-DF2": {"copies_by_their_bonds": {"N to 3 Ru": 8}}, "search": "The learned potential PET-MAD began 18 scans and 40 guesses with the bonds half made, tried tops in 64 further arrangements of the spectators, and refined the lowest. DFT tried 3 of its lowest paths, and a lower one may exist. Moves between sites, of the spectators too, are taken to be faster than the step.", "known_errors": ["Against 15 barriers of small molecules on Ru, Rh, Ir and NiAl, derived from measurements (three are those of functionals that match molecular beams, one of them RPBE), the mean absolute error was 0.41 eV (46% of the mean size) in rev-vdW-DF2, 0.50 (55%) in r²SCAN+rVV10, 0.35 (39%) in optB88-vdW and 0.16 (18%) in RPBE. On average rev-vdW-DF2 put the 7 from the gas 0.56 eV (77%) too low, the 5 splittings on the surface 0.29 eV (31%) too low and the 3 recombinations 0.28 eV (22%) too high. In rev-vdW-DF2, 29 differences between them of over 0.2 eV (0.87 on average) were 58% off, and 86% had the right sign. So rev-vdW-DF2 missed our pass mark (0.2 eV and 25%, with differences under 50% off and 85% right in sign). RPBE met it. Trends between faces are barely tested. No measured case had a halogen, a precursor or a large ligand, or was on Mo or a silicide.", "In all 26 whole reactions that were checked against tabulated enthalpies (of metal halides, carbonyls and RuO₄), all four methods put the way from the gaseous precursor to the film too far uphill, by a mean 1.6 to 1.9 eV a molecule (47% to 57% of the mean size). Their spread doesn't show this error, and how it's shared among the steps is unknown.", "That check is of clean faces. Among spectators only two values were checked, water's binding among O on Ru and CO's barrier to burning among O on Rh (with 0.44 of a layer, against the measured 0.5), and the mean absolute error was 0.18 eV (20% of the mean size) in rev-vdW-DF2, 0.33 (37%) in r²SCAN+rVV10, 0.18 (21%) in optB88-vdW and 0.27 (30%) in RPBE. These are too few for a pass.", "A lower arrangement may exist. A fragment that is no step's reactant has seldom had such a start.", "Of 161 random states and tops on covered faces, a search twice as long from another seed found one lower by over 0.1 eV for 29 (18%), by 1.12 eV at most, and only a higher one for 25. It found one for 1 of the 2 that had none.", "In 14 random cases with no spin in the narrower cells, VASP's r²SCAN+rVV10 gave the saddles' heights over their two ends within 0.008 eV of this program's on average (1.0% of their mean size), and 0.04 eV at worst."], "outcome": "The top is a saddle that was converged on DFT's forces, with a negative curvature along its mode. DFT relaxations from its two sides gave the structures before and after it. Those could stop at 0.05 eV/Å, so either may be a shelf and no true minimum.", "top_above_the_reactants_eV": {"covered": {"r²SCAN+rVV10": 0.95, "optB88-vdW": 0.72, "RPBE": 0.66}, "clean": {"rev-vdW-DF2": 0.25, "r²SCAN+rVV10": 0.31, "optB88-vdW": 0.24, "RPBE": 0.14}}, "top_above_the_free_molecule_eV": {"covered": {"rev-vdW-DF2": -3.49, "r²SCAN+rVV10": -4.27, "optB88-vdW": -3.65, "RPBE": -1.51, "range": "2.76 eV, 85% of their mean size (0.78 eV without RPBE)", "signs": "agree"}, "clean": {"rev-vdW-DF2": -4.36, "r²SCAN+rVV10": -5.1, "optB88-vdW": -4.45, "RPBE": -2.84}}, "rise_of_the_top_from_the_clean_face_eV": {"r²SCAN+rVV10": 0.83, "optB88-vdW": 0.79, "RPBE": 1.33, "signs": "agree"}, "entrance": "PET-MAD pressed the molecule through the layer onto the slab and lifted it off in several ways, and DFT relaxed only the highest point of the lowest one or two, with the height of its centre held and springs that keep its bonds from stretching far, which can raise it. A point whose layer then moved by over 0.8 Å is passed over, so the easiest way in may be lower. It lay 2.3 Å from the slab, and at -1.37 eV against the free molecule in rev-vdW-DF2. So no clear barrier over the gas was seen, but the potential may hide one further in. In rev-vdW-DF2 it takes 0.9 eV/Å to hold it there, so it's on a steep slope, and the top lies elsewhere.", "rates": {"about": "By transition-state theory, at kT/h over the highest in free energy of the top and the two sides, with no tunnelling, diffusion or count of equivalent paths. Where two fragments meet, a constant is per site, and is to be multiplied by both coverages. The adsorbate's atoms vibrate harmonically on a rigid slab, with imaginary modes and those under 50 cm⁻¹ raised to that, which understates the entropy of what is loosely bound. They leave out the layer's own vibrations and the entropy of its arrangements. The products apart have no energy here, so no rise to them is counted.", "°C": [200, 300, 400], "forward": {"rev-vdW-DF2_zero_point_change_to_the_top_eV": -0.03, "rev-vdW-DF2_prefactor_over_the_top_at_300_°C_per_s": "1.4e+13", "log10_rate_constant_per_s": {"rev-vdW-DF2": [4.8, 6.3, 7.4], "r²SCAN+rVV10": [3.3, 5.1, 6.3], "optB88-vdW": [5.7, 7.0, 8.0], "RPBE": [6.4, 7.6, 8.4], "range": [3.1, 2.5, 2.1], "range_without_RPBE": [2.4, 1.9, 1.7]}}, "from_the_gas": {"about": "Of an ideal gas that is trapped at every collision, and then either leaves or takes this step, on 15 sites a nm². It assumes a free way to where the path begins, which may be a ready hole in the layer, so the real chance may be orders of magnitude lower.", "collisions_per_site_and_s_at_10_Pa": [5800.0, 5300.0, 4900.0], "log10_chance_per_collision_if_the_way_in_is_free": {"rev-vdW-DF2": [0.0, 0.0, 0.0], "r²SCAN+rVV10": [0.0, 0.0, 0.0], "optB88-vdW": [0.0, 0.0, 0.0], "RPBE": [0.0, 0.0, 0.0], "range": [0.0, 0.0, 0.0], "range_without_RPBE": [0.0, 0.0, 0.0]}}}, "in_rev-vdW-DF2": {"apart": {"RuOF4*": "Ru to 3 Ru; F to 1 Ru (×3); O to 2 Ru"}, "along_the_path": {"before": {"eV_against_the_top_on_the_structures_mesh": -0.04, "parting_Ru1–F3_Å": 2.22, "bonded": "Ru to 3 Ru; F to 1 Ru (×3); O to 1 Ru"}, "top": {"eV_against_the_top_on_the_structures_mesh": 0.0, "parting_Ru1–F3_Å": 2.44, "bonded": "Ru to 3 Ru; F to 1 Ru (×3); O to 1 Ru"}, "after": {"eV_against_the_top_on_the_structures_mesh": -0.19, "parting_Ru1–F3_Å": 3.38, "bonded": "Ru to 2 Ru; F to 1 Ru (×2); F to 2 Ru; O to 1 Ru"}}, "at_the_top": {"bonds_to_the_slab_Å": {"Ru1–Ru(s)": [2.49, 2.78, 2.92], "F2–Ru(s)": [2.27], "F3–Ru(s)": [2.15], "F5–Ru(s)": [2.17], "O6–Ru(s)": [1.95]}, "own_bonds_Å": {"Ru1–F2": 2.06, "Ru1–F4": 1.91, "Ru1–F5": 2.02, "Ru1–O6": 1.84}, "bader_charge_e": -1.85, "bader_charges_e": {"Ru1": 1.42, "F2": -0.65, "F3": -0.66, "F4": -0.58, "F5": -0.63, "O6": -0.76}, "work_function_eV": {"the_layer_alone": 3.14, "with_it": 4.67}, "wavenumbers_cm-1": "61i 69 99 128 143 153 169 188 223 252 262 289 330 392 449 471 561 638", "to_the_nearest_spectators_Å": ["F2–N(l) 2.63", "F3–N(l) 2.71", "F3–N(l) 2.99"], "structure_Å": "Ru1 0.00 0.00 2.03; F2 1.89 0.80 2.08; F3 0.48 -2.39 1.84; F4 0.37 -0.57 3.81; F5 -1.88 -0.72 2.06; O6 -0.60 1.73 1.88; Ru(s) -0.54 1.74 -0.07; Ru(s) 0.85 -0.59 -0.24; Ru(s) -1.90 -0.55 -0.11; Ru(s) 2.13 1.76 0.04; Ru(s) -0.52 -2.91 0.01; N(l) 2.06 3.30 1.27; N(l) -1.89 -3.58 1.27; N(l) 3.38 -2.10 1.16"}}, "run_times": ["a search for a fragment's layers with the learned potential PET-MAD (104 atoms): 1,012 s on 16 vCPUs (AMD EPYC).", "anneals by molecular dynamics, and relaxations with a learned potential, and not DFT (80 atoms): 94 s on one shared H100.", "relaxations with a learned potential, and not DFT (80 atoms): 1 s on one shared H100.", "rev-vdW-DF2 relaxation of a slab in our DFT code, 5 runs (80 atoms): 38 to 185 s each on 16 vCPUs (AMD EPYC, Intel Xeon).", "rev-vdW-DF2 single point on a slab in our DFT code, with a search for lower electronic states, 3 runs (80 to 86 atoms): 19 to 539 s each on 16 vCPUs (AMD EPYC, Intel Xeon).", "a search for a fragment's poses with the learned potential PET-MAD (70 atoms): 624 s on 16 vCPUs (AMD EPYC).", "a search for a step's saddles with the learned potential PET-MAD, 2 runs (70 to 86 atoms): 890 to 1,682 s each on 16 vCPUs (AMD EPYC, Intel Xeon).", "a search for a fragment's poses among spectators with the learned potential PET-MAD (86 atoms): 722 s on 16 vCPUs (AMD EPYC).", "rev-vdW-DF2 search for a saddle and its ends in our DFT code, with the learned potential PET-MAD choosing the steps (86 atoms): 955 s on 16 vCPUs (AMD EPYC).", "r²SCAN+rVV10 single point on a slab in our DFT code, with a search for lower electronic states, 2 runs (80 to 86 atoms): 102 to 161 s each on 16 vCPUs (AMD EPYC).", "optB88-vdW single point on a slab in our DFT code, with a search for lower electronic states, 2 runs (80 to 86 atoms): 37 to 75 s each on 16 vCPUs (AMD EPYC).", "RPBE single point on a slab in our DFT code, with a search for lower electronic states, 2 runs (80 to 86 atoms): 26 to 48 s each on 16 vCPUs (AMD EPYC).", "rev-vdW-DF2 force constants of an adsorbate by finite differences in our DFT code (86 atoms): 517 s on 16 vCPUs (Intel Xeon)."]}